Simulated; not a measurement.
{"material": "TaGe₂ on c-BN(001)", "family": "contacts to nitride semiconductors", "design": {"semiconductor": "c-BN", "face": "(001)", "contact": "TaGe2"}, "name": "TaGe₂ on c-BN(001)", "semiconductor": "c-BN", "semiconductor_face": "(001)", "contact": "TaGe2", "contact_structure": "CrSi₂ type", "contact_space_group": "P6_222", "spin": "none, so any magnetic order is left out", "terminating_element": null, "segregated_element": null, "method": "Periodic cells of alternating semiconductor and contact, each with two interfaces and its own orientation of the contact, which takes the strain. The learned potential PET-MAD chose each cell's endings and arrangement. Our DFT code then relaxed all but the semiconductor's middle in r²SCAN (PAW, 480 eV). A barrier joins r²SCAN's Fermi level to the bulk's HSE06 band edges through the electrostatic potential in that middle, with spin–orbit coupling in the valence edge. It and the interface energy are means of the cell's two interfaces. The interface energy is against the bulk semiconductor and the strained contact, whose strain energy is the learned potential's, at the chemical potentials given, which are in the middle of any range that is left free, and against the pure element for any added atoms. That with no reservoir has each cell at the potentials that favour it least, of those that the two crystals allow. A relaxation has settled once its forces are under 0.12 eV/Å and the next step promises under 0.03 eV, or once they are under 0.35 eV/Å and two steps have gained under 0.03 eV.", "check_against_measurements": {"summary": "This method failed its comparison with measurements on such contacts. Against published electron barriers of 13 contacts on GaN and AlN, it was 1.16 eV off (root mean square), though studies of n-type and p-type layers differ by more than that among themselves. Within one study, the difference between two contacts was 1.00 eV off, which is worse than the 0.42 eV of predicting none. AlGaN₂, BN, most compounds and interface energies are unchecked. That comparison came before the search was made to favour stoichiometric faces, and a rerun of most of its cases was still worse than predicting none. The calculated gaps of GaN and AlN are 3.15 and 5.61 eV, against a measured 3.43 (Liu et al., MRS Proceedings) and 6.02 (Physical Review B 82, 075208, 2010). So these values are this method's, and aren't known to be a real contact's.", "properties": {}}, "notes": ["with one cell, the barrier is that of the arrangement found, and another search could give a different one", "every interface is clean and at 0 K; the search lets the outer 3 to 4 Å of each crystal mix, which for a reactive metal can take up most or all of the contact, as that may be only 11 Å thick", "the search is short and can miss the lowest arrangement, and the barriers have no image lowering or band bending", "the k-mesh is shifted to leave out the zone's centre, so states at a band's very edge aren't sampled; a negative barrier means that the Fermi level lies in the band, and its size is rough", "VASP supplied the band edges' small steps from the k-mesh to the true extrema, and the spin–orbit shift", "in choosing the cells, any more or less N than a stoichiometric face has was priced at whichever end of the semiconductor's range of chemical potentials favours it least"], "electron_barrier_eV": 3.22, "hole_barrier_eV": 2.57, "hse06_band_gap_eV": 5.78, "interface_energy_J_per_m2": 4.07, "interface_energy_with_no_reservoir_J_per_m2": 4.46, "values_are": "means over the cells", "cells_without_a_result": 0, "barrier_standard_error_eV": 0.32, "barrier_standard_error_is": "from the difference between a cell's two interfaces", "chemical_potentials_against_the_elements_eV": {"B": -1.32, "N": -1.32, "Ta": -0.3, "Ge": -0.15}, "cells": [{"contact_face": "(10-11)", "contact_strains_percent": [2.8, -4.2], "area_angstrom2": 39.2, "formula": "B60Ge20N61Ta12", "electron_barrier_eV": 3.22, "hole_barrier_eV": 2.57, "interface_energy_J_per_m2": 4.07, "rough_electron_barriers_at_the_semiconductors_upper_and_lower_faces_from_the_field_in_its_middle_eV": [2.9, 3.54], "k_mesh": [6, 4, 1], "largest_force_eV_per_angstrom": 0.289, "relaxation_settled": true, "thickest_mixed_layer_angstrom": 0.0, "contact_atoms": 32, "contact_atoms_over_3.6_angstrom_from_the_semiconductors": 19, "structure_from_the_learned_potential": {"lattice_angstrom": [[-5.11, 0.0, 0.0], [-2.555, -7.665, 0.0], [0.304, -2.964, 32.291]], "species": ["Ge", "Ge", "Ge", "Ta", "Ta", "Ge", "Ta", "Ge", "N", "N", "N", "N", "B", "B", "B", "B", "B", "B", "N", "N", "N", "N", "N", "N", "B", "B", "B", "B", "B", "B", "N", "N", "N", "N", "N", "N", "B", "B", "B", "B", "B", "B", "N", "N", "N", "N", "N", "N", "B", "B", "B", "B", "B", "B", "N", "N", "N", "N", "N", "N", "B", "B", "B", "B", "B", "B", "N", "N", "N", "N", "N", "N", "B", "B", "B", "B", "B", "B", "N", "N", "N", "N", "N", "N", "B", "B", "B", "B", "B", "B", "N", "N", "N", "N", "N", "N", "B", "B", "B", "B", "B", "B", "N", "N", "N", "N", "N", "N", "B", "B", "B", "B", "B", "B", "N", "N", "N", "N", "N", "N", "B", "B", "B", "B", "B", "B", "N", "N", "N", "Ge", "Ta", "Ta", "Ta", "Ge", "Ge", "Ge", "Ge", "Ge", "Ge", "Ta", "Ta", "Ta", "Ge", "Ge", "Ge", "Ge", "Ge", "Ge", "Ta", "Ta", "Ta", "Ge", "Ge"], "cartesian_positions_angstrom": [[-4.086, -3.382, -11.685], [-3.83, -0.918, -11.598], [-2.606, -5.367, -11.064], [-1.336, 0.002, -10.413], [-5.106, -4.863, -9.763], [-6.474, -7.03, -9.6], [-3.817, -2.32, -9.098], [-1.262, -2.171, -8.866], [-3.854, -4.826, -8.203], [-1.281, -0.17, -8.161], [-6.35, -5.039, -8.173], [-3.848, -0.315, -8.04], [-2.548, -5.054, -7.384], [-2.534, -0.07, -7.269], [-0.031, -0.072, -7.258], [-5.11, -5.05, -7.269], [-4.847, -2.527, -7.071], [-2.801, -2.543, -7.07], [-2.57, -6.383, -6.41], [-5.098, -6.385, -6.391], [-2.544, -3.832, -6.316], [-5.112, -3.812, -6.296], [-2.547, -1.285, -6.249], [-5.125, -1.282, -6.239], [-6.39, -6.379, -5.478], [-3.83, -6.384, -5.466], [-1.276, -3.825, -5.402], [-3.827, -3.85, -5.385], [-1.28, -1.296, -5.363], [-3.831, -1.259, -5.354], [-6.387, -5.117, -4.538], [-3.822, -5.12, -4.525], [-1.27, 0.011, -4.525], [-6.387, -7.643, -4.52], [-3.83, -2.561, -4.486], [-1.278, -2.567, -4.48], [-5.108, -5.12, -3.626], [-5.109, -2.562, -3.589], [-2.546, -5.12, -3.621], [-2.552, -2.56, -3.589], [-2.547, 0.017, -3.619], [0.001, 0.016, -3.616], [-5.11, -3.832, -2.71], [-5.11, -1.278, -2.71], [-2.555, -3.832, -2.71], [-2.555, -1.278, -2.71], [-5.11, -6.387, -2.71], [-2.555, -6.387, -2.71], [-3.832, -6.387, -1.807], [-3.832, -3.832, -1.807], [-6.387, -6.387, -1.807], [-1.278, -3.832, -1.807], [-1.278, -1.278, -1.807], [-3.832, -1.278, -1.807], [-3.832, -5.11, -0.903], [-3.832, -2.555, -0.903], [-6.387, -5.11, -0.903], [-1.278, -2.555, -0.903], [-1.278, 0.0, -0.903], [-3.832, 0.0, -0.903], [0.0, 0.0, 0.0], [-2.555, -5.11, 0.0], [-2.555, 0.0, 0.0], [-5.11, -5.11, 0.0], [-5.11, -2.555, 0.0], [-2.555, -2.555, 0.0], [-2.555, -6.387, 0.903], [-2.555, -3.832, 0.903], [-5.11, -6.387, 0.903], [-5.11, -3.832, 0.903], [-5.11, -1.278, 0.903], [-2.555, -1.278, 0.903], [-3.832, -1.278, 1.807], [-6.387, -6.387, 1.807], [-1.278, -1.278, 1.807], [-3.832, -6.387, 1.807], [-3.832, -3.832, 1.807], [-1.278, -3.832, 1.807], [-3.832, 0.0, 2.71], [-6.387, -5.11, 2.71], [-1.278, 0.0, 2.71], [-3.832, -5.11, 2.71], [-3.832, -2.555, 2.71], [-1.278, -2.555, 2.71], [-2.554, -2.555, 3.601], [-2.551, 0.005, 3.606], [-5.109, -2.551, 3.603], [-0.002, 0.005, 3.605], [-2.555, -5.108, 3.604], [-5.109, -5.108, 3.604], [-2.558, -3.834, 4.511], [-2.56, -1.274, 4.508], [-5.116, -3.832, 4.511], [-5.119, -1.271, 4.509], [-2.56, -6.385, 4.514], [-5.11, -6.382, 4.516], [-3.838, -1.266, 5.391], [-3.835, -3.839, 5.399], [-6.392, -3.837, 5.401], [-6.39, -6.384, 5.402], [-1.284, -1.263, 5.402], [-3.832, -6.387, 5.419], [-3.84, -2.555, 6.287], [-1.291, -2.545, 6.302], [-6.389, -7.656, 6.314], [-6.394, -5.115, 6.322], [-3.827, -5.111, 6.339], [-1.279, 0.002, 6.342], [-5.114, -2.571, 7.158], [-2.578, -2.571, 7.18], [-5.12, -5.102, 7.208], [-5.086, 0.001, 7.211], [-5.131, -7.655, 7.219], [-2.541, -5.095, 7.234], [-5.131, -3.824, 8.084], [-5.108, -1.278, 8.096], [-2.616, -1.285, 8.124], [-2.575, -3.812, 8.147], [-5.098, -6.394, 8.169], [-2.502, -6.406, 8.186], [-3.873, -1.58, 8.909], [-1.314, -1.28, 8.943], [-1.275, -3.551, 8.958], [-6.339, -6.228, 8.966], [-3.894, -3.896, 9.048], [-3.756, -6.443, 9.129], [-4.0, -2.619, 9.917], [-1.259, -0.137, 9.929], [-3.824, -5.162, 9.97], [-6.34, -4.894, 10.663], [-0.842, -2.222, 10.983], [-4.733, -6.895, 11.529], [-3.68, -3.99, 11.782], [-3.638, -1.304, 12.07], [-2.264, -6.179, 12.668], [-6.178, -3.279, 13.281], [-0.985, -0.683, 13.355], [-4.748, -5.337, 13.917], [-3.557, -2.407, 14.499], [-6.11, -7.489, 14.563], [-2.287, -4.617, 15.11], [-1.014, -1.715, 15.772], [-3.582, -6.787, 15.784], [-4.79, -3.843, 16.374], [-3.519, -0.971, 16.976], [-6.094, -6.018, 16.96], [-2.202, -3.176, 17.645], [-1.01, -0.226, 18.159], [-3.585, -5.306, 18.161], [-4.832, -2.411, 18.839], [-6.114, -7.152, 19.314], [-6.122, -4.613, 19.66], [-2.246, -1.65, 19.956]]}, "structure_relaxed_in_r2scan": {"lattice_angstrom": [[-5.11, 0.0, 0.0], [-2.555, -7.665, 0.0], [0.052, -2.867, 32.29]], "species": ["Ge", "Ge", "Ge", "Ta", "Ta", "Ge", "Ta", "Ge", "N", "N", "N", "N", "B", "B", "B", "B", "B", "B", "N", "N", "N", "N", "N", "N", "B", "B", "B", "B", "B", "B", "N", "N", "N", "N", "N", "N", "B", "B", "B", "B", "B", "B", "N", "N", "N", "N", "N", "N", "B", "B", "B", "B", "B", "B", "N", "N", "N", "N", "N", "N", "B", "B", "B", "B", "B", "B", "N", "N", "N", "N", "N", "N", "B", "B", "B", "B", "B", "B", "N", "N", "N", "N", "N", "N", "B", "B", "B", "B", "B", "B", "N", "N", "N", "N", "N", "N", "B", "B", "B", "B", "B", "B", "N", "N", "N", "N", "N", "N", "B", "B", "B", "B", "B", "B", "N", "N", "N", "N", "N", "N", "B", "B", "B", "B", "B", "B", "N", "N", "N", "Ge", "Ta", "Ta", "Ta", "Ge", "Ge", "Ge", "Ge", "Ge", "Ge", "Ta", "Ta", "Ta", "Ge", "Ge", "Ge", "Ge", "Ge", "Ge", "Ta", "Ta", "Ta", "Ge", "Ge"], "cartesian_positions_angstrom": [[-4.077, -3.525, -11.662], [-3.667, -1.089, -11.723], [-2.57, -5.595, -11.14], [-1.296, -0.145, -10.444], [-5.098, -4.94, -9.724], [-6.384, -7.231, -9.714], [-3.845, -2.348, -9.145], [-1.267, -2.195, -8.745], [-3.836, -4.868, -8.216], [-1.291, -0.216, -8.154], [-6.346, -5.006, -8.175], [-3.855, -0.292, -8.055], [-2.541, -5.061, -7.377], [-2.546, -0.076, -7.277], [-0.029, -0.075, -7.277], [-5.104, -5.051, -7.267], [-4.886, -2.532, -7.07], [-2.766, -2.542, -7.076], [-2.563, -6.387, -6.418], [-5.101, -6.386, -6.393], [-2.55, -3.83, -6.322], [-5.104, -3.814, -6.297], [-2.555, -1.288, -6.254], [-5.111, -1.29, -6.249], [-6.39, -6.382, -5.491], [-3.828, -6.391, -5.486], [-1.278, -3.822, -5.413], [-3.824, -3.851, -5.392], [-1.277, -1.292, -5.381], [-3.832, -1.26, -5.36], [-6.391, -5.116, -4.54], [-3.829, -5.126, -4.528], [-1.277, 0.01, -4.523], [-6.387, -7.642, -4.516], [-3.828, -2.562, -4.489], [-1.277, -2.562, -4.491], [-5.112, -5.118, -3.626], [-5.108, -2.56, -3.6], [-2.553, -5.118, -3.623], [-2.551, -2.559, -3.599], [-2.552, 0.013, -3.618], [-0.002, 0.012, -3.619], [-5.11, -3.832, -2.71], [-5.11, -1.278, -2.71], [-2.555, -3.832, -2.71], [-2.555, -1.278, -2.71], [-5.11, -6.387, -2.71], [-2.555, -6.387, -2.71], [-3.832, -6.387, -1.807], [-3.832, -3.832, -1.807], [-6.387, -6.387, -1.807], [-1.278, -3.832, -1.807], [-1.278, -1.278, -1.807], [-3.832, -1.278, -1.807], [-3.832, -5.11, -0.903], [-3.832, -2.555, -0.903], [-6.387, -5.11, -0.903], [-1.278, -2.555, -0.903], [-1.278, 0.0, -0.903], [-3.832, 0.0, -0.903], [0.0, 0.0, 0.0], [-2.555, -5.11, 0.0], [-2.555, 0.0, 0.0], [-5.11, -5.11, 0.0], [-5.11, -2.555, 0.0], [-2.555, -2.555, 0.0], [-2.555, -6.387, 0.903], [-2.555, -3.832, 0.903], [-5.11, -6.387, 0.903], [-5.11, -3.832, 0.903], [-5.11, -1.278, 0.903], [-2.555, -1.278, 0.903], [-3.832, -1.278, 1.807], [-6.387, -6.387, 1.807], [-1.278, -1.278, 1.807], [-3.832, -6.387, 1.807], [-3.832, -3.832, 1.807], [-1.278, -3.832, 1.807], [-3.832, 0.0, 2.71], [-6.387, -5.11, 2.71], [-1.278, 0.0, 2.71], [-3.832, -5.11, 2.71], [-3.832, -2.555, 2.71], [-1.278, -2.555, 2.71], [-2.554, -2.549, 3.612], [-2.554, 0.003, 3.61], [-5.11, -2.554, 3.611], [-0.001, -0.0, 3.611], [-2.555, -5.115, 3.609], [-5.109, -5.113, 3.61], [-2.556, -3.837, 4.509], [-2.558, -1.268, 4.518], [-5.113, -3.837, 4.514], [-5.114, -1.275, 4.517], [-2.557, -6.388, 4.516], [-5.11, -6.387, 4.517], [-3.836, -1.269, 5.409], [-3.832, -3.842, 5.41], [-6.392, -3.844, 5.414], [-6.388, -6.385, 5.414], [-1.28, -1.27, 5.417], [-3.832, -6.384, 5.422], [-3.842, -2.558, 6.294], [-1.291, -2.556, 6.304], [-6.385, -7.653, 6.316], [-6.391, -5.121, 6.331], [-3.824, -5.116, 6.337], [-1.275, 0.011, 6.33], [-5.116, -2.558, 7.181], [-2.583, -2.564, 7.192], [-5.111, -5.12, 7.232], [-5.089, 0.01, 7.225], [-5.119, -7.652, 7.222], [-2.541, -5.115, 7.259], [-5.142, -3.827, 8.09], [-5.114, -1.267, 8.089], [-2.612, -1.288, 8.103], [-2.583, -3.81, 8.134], [-5.075, -6.395, 8.156], [-2.49, -6.407, 8.193], [-3.873, -1.472, 8.964], [-1.318, -1.269, 8.912], [-1.301, -3.634, 8.935], [-6.296, -6.419, 9.077], [-3.902, -3.864, 9.055], [-3.755, -6.427, 9.11], [-4.032, -2.58, 9.919], [-1.278, -0.155, 9.936], [-3.812, -5.129, 9.958], [-6.402, -4.792, 10.679], [-0.934, -2.153, 10.98], [-4.964, -6.867, 11.377], [-3.819, -3.97, 11.764], [-3.792, -1.268, 12.099], [-2.448, -6.102, 12.67], [-6.232, -3.216, 13.306], [-1.128, -0.614, 13.282], [-4.923, -5.346, 13.869], [-3.719, -2.456, 14.431], [-6.259, -7.515, 14.52], [-2.401, -4.654, 15.084], [-1.152, -1.75, 15.693], [-3.755, -6.806, 15.763], [-4.928, -3.907, 16.306], [-3.67, -1.016, 16.928], [-6.23, -6.064, 16.938], [-2.344, -3.224, 17.582], [-1.167, -0.284, 18.118], [-3.735, -5.36, 18.156], [-4.968, -2.474, 18.78], [-6.256, -7.232, 19.292], [-6.291, -4.677, 19.609], [-2.404, -1.741, 19.861]]}}], "notes_on_the_results": {"notes": ["the search could add or remove atoms at the chemical potentials given, as if from a reservoir, and the interface energy includes what that gained; had the two crystals been their only source, with pure elements left over, the same cells would give 4.46 J/m², or less if those elements reacted in turn"]}, "run_times": ["structure search with the learned potential PET-MAD (153 atoms): 841 s on 16 vCPUs (AMD EPYC).", "r²SCAN relaxation in our DFT code (153 atoms): 284 s on 16 vCPUs (AMD EPYC).", "r²SCAN single point in our DFT code (153 atoms): 354 s on 16 vCPUs (AMD EPYC)."]}